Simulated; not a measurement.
{"formula": "Y4Zn2GaAl", "space_group": "R-3m", "property": "plasma frequency and Fermi velocity", "method": {"name": "r²SCAN", "program": "The DFT code and BoltzTraP2 26.3.1", "known_error": "In our tests on 28 metals, its plasma frequencies missed the measured ones by 13% in the median and were mostly too high, most of all in the magnets Fe and FeSn, at 1.7 and 2.6 times the measured."}, "notes": ["BoltzTraP2 interpolated the bands from 6228 irreducible k-points. The sums over the Fermi surface are at 300 K, without spin–orbit coupling. The plasma frequency is Drude's, unscreened. All electrons are taken to have one mean free path λ, which isn't calculated. Correlations that make electrons heavier are left out."], "structure": {"cell": {"a": 5.054, "c": 24.806}, "sites": [["Y", "6c", 0, 0, 0.1233], ["Y", "6c", 0, 0, 0.3735], ["Zn", "6c", 0, 0, 0.2462], ["Ga", "3a", 0, 0, 0], ["Al", "3b", 0, 0, 0.5]], "relaxed_in": "r²SCAN", "starting_structure": "a calculated one from the Alexandria database"}, "values": {"plasma_frequency_eV": 3.07, "rms_fermi_velocity_1e5_m_per_s": 3.76, "resistivity_times_mean_free_path_1e-16_ohm_m2": 22.6, "lowest_plasma_frequency_eV": 3.04, "highest_plasma_frequency_eV": 3.08, "resistivity_times_mean_free_path_along_best_axis_1e-16_ohm_m2": 22.2, "resistivity_times_mean_free_path_along_worst_axis_1e-16_ohm_m2": 23.4}, "ground_state": {"method": "r²SCAN", "program": "dft", "energy_above_hull_meV_per_atom": 14, "magnetic_order": "none"}, "notes_on_the_results": {"notes": ["The plasma frequency is 3.08 eV in the ab plane and 3.04 along c, with a root mean square of 3.07. On their own k-mesh, these sums have 0.58 states per eV and atom at the Fermi level.", "The resistivity times λ is 22.2 × 10⁻¹⁶ Ω m² in the ab plane and 23.4 along c, with a harmonic mean of 22.6."]}, "run_times": {"this_property": ["r²SCAN single point with band energies (8 atoms, 256 k-points, bands at 58 k-points): 18 s on 4 vCPUs (AMD EPYC).", "r²SCAN single point with band energies, 12 runs (8 atoms, 256 k-points): from 8 s (bands at 132 k-points) to 42 s (bands at 2,076 k-points) on 16 vCPUs (AMD EPYC), summing to 4.2 min.", "BoltzTraP2, band interpolation and Boltzmann transport, 5 runs (8 atoms, 5 bands): from 4 s (290 irreducible k-points) to 30 s (2,128 irreducible k-points) on 4 vCPUs (AMD EPYC), summing to 52 s.", "BoltzTraP2, band interpolation and Boltzmann transport (8 atoms, 5 bands, 6,228 irreducible k-points): 2.4 min on 32 vCPUs (Intel Xeon).", "Together these used 2.5 vCPU-hours."]}}